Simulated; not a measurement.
{"formula": "La2Ni4Ge3Sb", "space_group": "P-4m2", "property": "relaxed structure and formation energy", "method": {"name": "r²SCAN", "program": "dft", "known_error": "On alloys and other crystals with few anions or none in our tests, it missed measured formation enthalpies by 0.05 eV per atom and volumes by 1.5% on average. Its competing phases and elements may have used any of our builds. Put on one zero, their energies agreed within 0.13 meV per atom in nine of ten, but about one magnetic run in fifty ended in another state."}, "notes": ["A learned potential took the relaxation's first steps, and DFT finished it. No distortion of lower symmetry was looked for, except any that an order of spins or orbitals brings, so the crystal may be unstable against one.", "The values with spin–orbit coupling rest on a further run, with no atom moved. All the others leave it out.", "The hull is built from a list of measured and predicted phases of these elements, in the same method. Most of those were relaxed by a learned potential and then loosely by DFT, which in a few left the potential's cell as it was.", "In our tests the cohesive energies of 22 transition metals missed by 0.4 eV per atom on average, and a compound carries its elements' errors in proportion.", "The states at the Fermi level are averaged over about 0.1 eV.", "A label such as Ni1 counts that element's sites, in the structure's order.", "Our list of phases has no other structure of this formula, so none was compared."], "values": {"formation_energy_eV_per_atom": -0.679, "energy_above_hull_meV_per_atom": 65, "cohesive_energy_eV_per_atom": 4.74, "band_gap_eV": 0.0, "states_at_fermi_level_per_eV_per_atom": 0.59, "unenhanced_sommerfeld_coefficient_mJ_per_K2_per_mol_of_atoms": 1.38, "density_g_per_cm3": 7.92, "volume_Å3_per_atom": 17.87, "magnetic_order": "none", "formation_energy_with_spin_orbit_eV_per_atom": -0.679, "band_gap_with_spin_orbit_eV": 0.0, "states_at_fermi_level_with_spin_orbit_per_eV_per_atom": 0.59, "dimensions_of_bonding": 3, "is_polar": false, "nearest_neighbours_Å": {"Ni–Ge": 2.43, "Ni–Sb": 2.5, "La–Ni": 3.16}, "neighbours": {"La": "8 Ni (4 at 3.16 and 4 at 3.28 Å), 6 Ge (4 at 3.23 and 2 at 3.34 Å) and 2 Sb at 3.34 Å [1 more Ge at 3.51 Å]", "Ni1 and Ni2": "4 Ge at 2.44 Å, 4 Ni at 3.02 Å and 4 La at 3.16 Å", "Ni3": "3 Ge (1 at 2.43 and 2 at 2.50 Å), 2 Sb at 2.50 Å and 4 La at 3.28 Å", "Ge1": "4 Ni at 2.50 Å, 4 Sb at 3.02 Å and 4 La at 3.34 Å [distorted cuboctahedron]", "Ge2": "5 Ni (1 at 2.43 and 4 at 2.44 Å) and 4 La at 3.23 Å [1 more La at 3.51 Å]", "Sb": "4 Ni at 2.50 Å, 4 Ge at 3.02 Å and 4 La at 3.34 Å [distorted cuboctahedron]"}, "shortest_distances_of_other_pairs_Å": {"Ge–Ge": 3.83}, "lowest_mixture_of_other_formulas": [{"formula": "LaNi5Ge3", "space_group": "Cmcm", "share_of_atoms": 0.6, "formation_energy_eV_per_atom": -0.518, "structure_is_from": "Alexandria"}, {"formula": "LaSb", "space_group": "Fm-3m", "share_of_atoms": 0.2, "formation_energy_eV_per_atom": -1.534, "structure_is_from": "the Materials Project"}, {"formula": "LaNiGe2", "space_group": "Cmcm", "share_of_atoms": 0.133, "formation_energy_eV_per_atom": -0.809, "structure_is_from": "the Materials Project"}, {"formula": "NiGe", "space_group": "Pnma", "share_of_atoms": 0.067, "formation_energy_eV_per_atom": -0.263, "structure_is_from": "the Materials Project"}], "energy_above_that_mixture_meV_per_atom": 65}, "structure": {"cell": {"a": 4.271, "c": 9.798}, "sites": [["La", "2g", 0, 0.5, 0.2377], ["Ni", "1a", 0, 0, 0], ["Ni", "1b", 0.5, 0.5, 0], ["Ni", "2g", 0, 0.5, 0.6319], ["Ge", "1c", 0.5, 0.5, 0.5], ["Ge", "2g", 0, 0.5, 0.8799], ["Sb", "1d", 0, 0, 0.5]], "relaxed_in": "r²SCAN", "before_relaxation": {"source": "a calculated one from the Alexandria database", "space_group": "P-4m2", "cell": {"a": 4.3, "c": 9.845}, "sites": [["La", "2g", 0, 0.5, 0.2373], ["Ni", "1a", 0, 0, 0], ["Ni", "1b", 0.5, 0.5, 0], ["Ni", "2g", 0, 0.5, 0.6331], ["Ge", "1c", 0.5, 0.5, 0.5], ["Ge", "2g", 0, 0.5, 0.8793], ["Sb", "1d", 0, 0, 0.5]]}}, "notes_on_the_results": {"notes": ["The formation energy is relative to double hcp La, ferromagnetic fcc Ni, diamond Ge and rhombohedral Sb.", "No lower state came from starting with parallel or opposed spins. The first, coarse run had moments, which died in the relaxation."]}, "run_times": {"relaxation_and_ground_state": ["The learned potential PET-OMat, first guess at the structure, which DFT may not use (10 atoms): 12 s on 4 vCPUs (AMD EPYC).", "r²SCAN single point, 9 runs (10 atoms): from 7 s (192 k-points, light settings) to 25 s (486 k-points) on 4 vCPUs (AMD EPYC), summing to 2.0 min.", "r²SCAN single point, 3 runs (20 atoms, spin-polarised, light settings): from 29 s (96 k-points) to 45 s (128 k-points) on 16 vCPUs, summing to 1.8 min.", "r²SCAN relaxation, 2 runs (10 atoms, 216 k-points, spin-polarised, 5 steps): 14 to 15 s each on 16 vCPUs (AMD EPYC).", "r²SCAN single point with band energies (10 atoms, 256 k-points, bands at 126 k-points): 14 s on 16 vCPUs (AMD EPYC).", "r²SCAN single point with density of states (10 atoms, 147 k-points, 1,176-point k-mesh for the density of states): 19 s on 4 vCPUs (AMD EPYC).", "r²SCAN+SOC single point with density of states (10 atoms, 147 k-points, 1,176-point k-mesh for the density of states): 34 s on 16 vCPUs (AMD EPYC).", "Together these used 59 vCPU-minutes."]}}